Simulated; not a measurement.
{"formula": "In2AlCrO6", "space_group": "R3", "property": "phonon spectrum", "method": {"name": "harmonic phonons by finite displacements in r²SCAN+U", "program": "The DFT code for the forces and phonopy 4.13 for the interpolation, with our own scripts for the force constants and sums", "known_error": "In our tests of r²SCAN on magnetic insulators, mostly with a U, the highest optical frequency at Γ, without any longitudinal shift, was typically 1% from the measured one and at worst 35% (17 crystals), and the entropy, which lacks the spins' part, up to 22% too low (4)."}, "notes": ["The force constants are from frozen waves at 4 distinct wavevectors, on a superlattice that is at least 10 Å across.", "The LO–TO splitting is from Born charges and ε∞ found by perturbation theory with PBEsol+U, on the crystal as relaxed in PBEsol+U, with a U of 2.8 eV on Cr, so the longitudinal modes and the highest frequency are less sure than the rest.", "The optical frequencies at Γ are without the shift of the longitudinal modes.", "The sums over the modes are given whether or not the crystal survives to each temperature, and leave out anharmonicity, thermal expansion and the spins' part.", "An instability between the calculated wavevectors could be missed, as could a weak one to a uniform strain.", "The Debye temperature is that of a Debye spectrum with the same mean frequency, and can lie far from the usual one, which rests on the sound waves.", "The dispersion's lines are in the reciprocal axes of the conventional cell, and run from Γ up to the wave that doubles the primitive cell. A point with * is interpolated, which is least sure for the lowest branches, and can make a real mode imaginary. At ζ = 0 the longitudinal modes have their shift for that direction.", "Wavevectors q are in the reciprocal axes of the conventional cell.", "The remaining notes are on the crystal's structure and ground state.", "In our tests on oxides, the gap in r²SCAN with a U missed measured ones by 0.5 eV on average, and was about as often too wide as too narrow.", "r²SCAN+U can choose the wrong magnetic order, or give one to a crystal that really has none."], "caution": "The crystal's structure or ground state is in some doubt; see the notes after the results.", "structure": {"cell": {"a": 5.201, "c": 13.564}, "sites": [["In", "3a", 0, 0, 0], ["In", "3a", 0, 0, 0.5], ["Al", "3a", 0, 0, 0.2175], ["Cr", "3a", 0, 0, 0.7161], ["O", "9b", 0.0572, 0.3388, 0.2875], ["O", "9b", 0.0652, 0.7106, 0.7908]], "relaxed_in": "r²SCAN+U (U = 1 eV on Cr)", "starting_structure": "a calculated one from the Alexandria database"}, "values": {"has_imaginary_modes": false, "highest_frequency_cm-1": 698, "optical_frequencies_at_gamma_cm-1": [150, 187, 187, 201, 253, 253, 299, 299, 342, 342, 361, 391, 391, 416, 442, 451, 451, 493, 505, 505, 542, 552, 552, 590, 630, 630, 682], "highest_longitudinal_frequency_at_gamma_cm-1": 688, "frequencies_at_zone_boundary_cm-1": {"q = (0, 1/2, 1)": [106, 123, 129, 140, 147, 185, 243, 245, 273, 303, 309, 330, 347, 357, 385, 406, 420, 438, 454, 478, 491, 526, 531, 546, 554, 586, 616, 636, 666, 678], "q = (1/2, 0, 1/2)": [111, 116, 128, 129, 157, 159, 245, 271, 276, 298, 313, 327, 345, 356, 391, 400, 422, 434, 443, 468, 476, 516, 531, 539, 556, 572, 636, 642, 686, 690], "q = (0, 0, 3/2)": [124, 124, 133, 133, 135, 141, 279, 279, 280, 309, 309, 315, 344, 344, 391, 391, 422, 454, 454, 466, 502, 502, 558, 570, 570, 577, 613, 613, 680, 698]}, "dispersion_cm-1": {"(ζ, 0, 0)": {"ζ = 0": [0, 0, 0, 150, 187, 187, 201, 253, 266, 299, 299, 342, 350, 361, 391, 394, 416, 442, 451, 477, 493, 505, 542, 549, 552, 590, 628, 630, 682, 688], "ζ = 3/4*": [104, 107, 128, 148, 159, 162, 239, 269, 283, 297, 307, 332, 345, 363, 387, 392, 421, 436, 450, 489, 495, 514, 533, 545, 564, 580, 621, 631, 677, 690], "ζ = 3/2": [106, 123, 129, 140, 147, 185, 243, 245, 273, 303, 309, 330, 347, 357, 385, 406, 420, 438, 454, 478, 491, 526, 531, 546, 554, 586, 616, 636, 666, 678]}, "(ζ, ζ, 0)": {"ζ = 0": [0, 0, 0, 150, 187, 187, 201, 253, 266, 299, 299, 342, 350, 361, 391, 394, 416, 442, 451, 477, 493, 505, 542, 549, 552, 590, 628, 630, 682, 688], "ζ = 1/3*": [114, 120, 126, 134, 154, 158, 246, 260, 290, 293, 316, 334, 341, 354, 384, 407, 427, 436, 456, 468, 476, 518, 528, 540, 553, 575, 631, 647, 674, 682], "ζ = 1/2": [106, 123, 129, 140, 147, 185, 243, 245, 273, 303, 309, 330, 347, 357, 385, 406, 420, 438, 454, 478, 491, 526, 531, 546, 554, 586, 616, 636, 666, 678]}, "(0, 0, ζ)": {"ζ = 0": [0, 0, 0, 150, 187, 187, 232, 253, 253, 299, 299, 342, 342, 391, 391, 400, 436, 451, 451, 456, 505, 505, 524, 552, 552, 589, 630, 630, 670, 686], "ζ = 3/4*": [72, 76, 109, 145, 167, 167, 239, 264, 265, 304, 307, 341, 345, 364, 387, 397, 428, 451, 454, 466, 503, 505, 540, 555, 563, 583, 622, 624, 675, 693], "ζ = 3/2": [124, 124, 133, 133, 135, 141, 279, 279, 280, 309, 309, 315, 344, 344, 391, 391, 422, 454, 454, 466, 502, 502, 558, 570, 570, 577, 613, 613, 680, 698]}}, "density_of_states": {"bin_width_cm-1": 40, "percent_of_modes": [0, 1, 5, 10, 4, 2, 8, 7, 8, 6, 8, 7, 6, 10, 4, 5, 4, 4]}, "mean_frequency_cm-1": 388, "mean_frequency_by_element_cm-1": {"In": 175, "Al": 394, "Cr": 321, "O": 469}, "debye_temperature_of_the_mean_frequency_K": 744, "widest_gap_cm-1": 18, "branch_groups": [{"branches": 6, "range_cm-1": [0, 187], "kinetic_energy_percent": {"In": 82, "O": 10}}, {"branches": 20, "range_cm-1": [201, 590], "kinetic_energy_percent": {"O": 69, "Al": 13, "Cr": 13}}, {"branches": 2, "range_cm-1": [608, 648], "kinetic_energy_percent": {"O": 94}}, {"branches": 2, "range_cm-1": [666, 698], "kinetic_energy_percent": {"O": 88}}], "zero_point_energy_meV_per_atom": 72.1, "vibrational_free_energy_meV_per_atom": {"50 K": 72, "100 K": 71, "200 K": 64, "298 K": 51, "600 K": -25, "1000 K": -182}, "vibrational_entropy_J_per_K_mol_atoms": {"50 K": 0.7, "100 K": 3.2, "200 K": 10.0, "298 K": 16.4, "600 K": 31.1, "1000 K": 43.2}, "isochoric_heat_capacity_J_per_K_mol_atoms": {"50 K": 1.9, "100 K": 6.0, "200 K": 13.9, "298 K": 18.4, "600 K": 22.9, "1000 K": 24.2}, "isochoric_specific_heat_at_298_K_J_per_g_K": 0.455, "mean_on_site_force_constant_N_per_m": {"In": 276, "Al": 269, "Cr": 361, "O": 226}, "rms_displacement_along_one_axis_at_298_K_Å": {"In": 0.061, "Al": 0.06, "Cr": 0.054, "O": 0.067}, "rms_displacement_along_one_axis_at_0_K_Å": {"In": 0.032, "Al": 0.043, "Cr": 0.035, "O": 0.051}, "rms_displacement_by_axis_at_298_K_Å": {"In": {"c": 0.067, "perpendicular to c": 0.057}, "Al": {"c": 0.063, "perpendicular to c": 0.059}, "Cr": {"c": 0.056, "perpendicular to c": 0.052}, "O": {"c": 0.072, "perpendicular to c": 0.065}}}, "ground_state": {"method": "r²SCAN+U", "program": "dft", "energy_above_hull_meV_per_atom": 53, "magnetic_order": "ferromagnetic", "kind_of_order_is_decided_in_this_method": false}, "notes_on_the_results": {"notes": ["The zone's boundary is listed only where a wave doubles the cell. The softest mode there has 84% of its kinetic energy on In, and moves the atoms mostly along c. In moves furthest.", "The forces are those of its calculated ferromagnetic order at 0 K.", "The remaining notes are on the crystal's structure and ground state.", "The magnetic order is undecided, since the lowest states are too close to rank with confidence.", "The gap depends on the order: in r²SCAN+U and on the same k-points, another state, with opposed spins and no net moment, has a gap that is 0.16 eV wider."]}, "run_times": {"this_property": ["r²SCAN+U single point (10 atoms, 6×6×6 k-mesh, spin-polarised): 19 s on 4 vCPUs (AMD EPYC).", "r²SCAN+U single point, 92 runs (spin-polarised): from 9 s (10 atoms, 6×6×6 k-mesh) to 48 s (20 atoms, 108 k-points) on 16 vCPUs, summing to 40 min.", "PBEsol+U single point, 2 runs (10 atoms, spin-polarised): 12 s (98 k-points) and 32 s (7×7×7 k-mesh) on 4 vCPUs (Intel Xeon).", "PBEsol+U relaxation (10 atoms, 98 k-points, spin-polarised, 5 steps): 19 s on 4 vCPUs (Intel Xeon).", "PBEsol+U single point with band energies, 3 runs (10 atoms, 7×7×7 k-mesh, spin-polarised): from 20 s (bands at 7 k-points) to 42 s (bands at 91 k-points) on 4 vCPUs (Intel Xeon), summing to 87 s.", "PBEsol+U DFPT permittivity and Born charges with their ground state (10 atoms, 5×5×5 k-mesh, further k-points of its own for the field's response, spin-polarised): 14 s on 16 vCPUs (AMD EPYC).", "phonopy, phonon spectrum and thermal properties from given force constants (10 atoms): 4 s on 4 vCPUs (AMD EPYC).", "phonopy, phonon density of states from given force constants (10 atoms): 3 s on 4 vCPUs (AMD EPYC).", "phonopy, phonon dispersion from given force constants (10 atoms): 1 s on 4 vCPUs (AMD EPYC).", "Together these used 11 vCPU-hours."]}}